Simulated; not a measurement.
{"formula": "FeTa2S6", "space_group": "Cm", "property": "Seebeck coefficient against doping and temperature", "of": {"carriers": "holes"}, "method": {"name": "Boltzmann equation at a constant relaxation time, on r²SCAN's bands with spin–orbit coupling and without rVV10", "program": "The DFT code and BoltzTraP2 26.3.1", "known_error": "In our only tests with gaps over 1 eV in r²SCAN, on three oxides and TiCoSb, whose gaps reach 2.2 eV, it fell short of all 14 measured coefficients, typically by a third."}, "notes": ["Each mass is that of one parabolic band with as many holes and the same conductivity or Seebeck coefficient. Those are of the holes alone, and count the undoped crystal's own among them.", "While one sign of carrier conducts, the coefficient depends on how the relaxation time changes with energy, and not on its length. The second set of values has scattering in proportion to the density of states, which in doped crystals missed measurements by more, nearly always falling short, and sometimes had the wrong sign.", "Doping only moves the Fermi level in the static crystal's bands, which is crude at 10²¹ per cm³. Phonon drag and polarons are left out, and whether the crystal can be so doped or so heated isn't calculated.", "The remaining notes are on the crystal's structure and ground state.", "The gap in r²SCAN+rVV10 is typically 20 to 30% too narrow, by our tests."], "caution": "Some of these results are doubtful; see the notes after them.", "structure": {"cell": {"a": 5.59, "b": 9.678, "c": 6.384, "beta": 106.78}, "sites": [["Fe", "2a", 0, 0, 0], ["Ta", "4b", -0.0003, 0.3333, 0.0004], ["S", "2a", 0.6031, 0, 0.7535], ["S", "2a", 0.7646, 0, 0.2456], ["S", "4b", 0.0765, 0.1582, 0.754], ["S", "4b", 0.2392, 0.1582, 0.2468]], "relaxed_in": "r²SCAN+rVV10", "starting_structure": "a calculated one, made by putting other elements into a structure from the Materials Project or the Crystallography Open Database and relaxing it with the learned potential PET-OMat"}, "values": {"net_doping_per_cm3": [1e+18, 1e+19, 1e+20, 1e+21], "seebeck_coefficient_microvolt_per_K": {"300 K": [650, 452, 254, 75], "600 K": [723, 524, 327, 143], "900 K": [556, 573, 379, 191]}, "seebeck_coefficient_with_scattering_by_density_of_states_microvolt_per_K": {"300 K": [638, 440, 242, 56], "600 K": [692, 494, 295, 98], "900 K": [637, 528, 331, 135]}, "seebeck_coefficient_by_axis_microvolt_per_K": {"best conducting": {"300 K": [650, 452, 254, 75], "600 K": [721, 523, 326, 140], "900 K": [566, 570, 375, 186]}, "second": {"300 K": [650, 452, 254, 76], "600 K": [724, 525, 328, 144], "900 K": [573, 574, 379, 191]}, "third": {"300 K": [653, 455, 257, 74], "600 K": [733, 535, 338, 163], "900 K": [150, 635, 454, 286]}}, "conductivity_over_relaxation_time_1e18_per_ohm_m_s": {"300 K": [0.012, 0.12, 1.2, 10], "600 K": [0.01, 0.1, 1.0, 9.1], "900 K": [0.012, 0.088, 0.87, 8.1]}, "conductivity_over_relaxation_time_by_axis_1e18_per_ohm_m_s": {"best conducting": {"300 K": [0.018, 0.18, 1.8, 16], "600 K": [0.016, 0.16, 1.6, 14], "900 K": [0.018, 0.13, 1.3, 12]}, "second": {"300 K": [0.016, 0.16, 1.6, 14], "600 K": [0.014, 0.14, 1.4, 13], "900 K": [0.016, 0.12, 1.2, 11]}, "third": {"300 K": [0.00069, 0.0069, 0.068, 0.61], "600 K": [0.00062, 0.0062, 0.061, 0.57], "900 K": [0.0012, 0.0064, 0.063, 0.64]}}, "undoped_seebeck_coefficient_microvolt_per_K": {"600 K": 10, "900 K": 32}, "undoped_seebeck_coefficient_with_scattering_by_density_of_states_microvolt_per_K": {"600 K": 485, "900 K": 399}, "undoped_seebeck_coefficient_by_axis_microvolt_per_K": {"best conducting": {"600 K": 56, "900 K": 65}, "second": {"600 K": 87, "900 K": 75}, "third": {"600 K": -869, "900 K": -544}}, "undoped_conductivity_over_relaxation_time_1e18_per_ohm_m_s": {"600 K": 8e-05, "900 K": 0.0076}, "undoped_conductivity_over_relaxation_time_by_axis_1e18_per_ohm_m_s": {"best conducting": {"600 K": 0.00012, "900 K": 0.011}, "second": {"600 K": 0.00011, "900 K": 0.01}, "third": {"600 K": 1.6e-05, "900 K": 0.0014}}, "undoped_carriers_of_each_sign_per_cm3": {"600 K": 4100000000000000.0, "900 K": 4.7e+17}, "fermi_level_below_the_valence_band_top_eV": {"300 K": [-0.14, -0.08, -0.02, 0.09], "600 K": [-0.33, -0.21, -0.09, 0.07], "900 K": [-0.52, -0.36, -0.18, 0.03]}, "conductivity_mass_in_electron_masses": {"300 K": [2.4, 2.4, 2.4, 2.8], "600 K": [2.8, 2.8, 2.8, 3.1], "900 K": [3.2, 3.2, 3.2, 3.5]}, "seebeck_mass_in_electron_masses": {"300 K": [3.4, 3.4, 3.3, 2.6], "600 K": [3.0, 3.0, 2.9, 2.8], "900 K": [2.9, 2.9, 2.9, 3.0]}, "highest_power_factor_over_relaxation_time_1e10_W_per_m_K2_s": {"300 K": 8.9, "600 K": 19, "900 K": 29}, "doping_at_that_power_factor_per_cm3": {"300 K": 3e+20, "600 K": 8e+20, "900 K": 1e+21}, "seebeck_coefficient_at_that_power_factor_microvolt_per_K": {"300 K": 170, "600 K": 159, "900 K": 191}, "gap_of_these_bands_eV": 1.26}, "ground_state": {"method": "r²SCAN+rVV10", "program": "dft", "energy_above_hull_meV_per_atom": 42, "magnetic_order": "none"}, "notes_on_the_results": {"notes": ["The undoped crystal's own electrons and holes change the coefficient by 10 μV/K or more up to 10¹⁸ per cm³ at 900 K, and the second set's often at heavier doping and lower temperature too. Those values hang on the gap, and on giving electrons and holes the same relaxation time. r²SCAN usually makes a gap too narrow. HSE06 gives these bands a gap of 1.79 eV.", "The bands have a gap of 1.26 eV, against a gap of 1.34 eV without spin–orbit coupling.", "Within 0.3 eV of their top, the valence bands have maxima at Γ (one valley) and at Γ (one valley, 0.20 eV lower).", "The sums count the calculated bands' states within 1.2 eV of the band edges, with BoltzTraP2's limit on the Fermi function's argument (fd._FD_XMAX) set to 60. For the second set, our script finds the mean squared velocity at each energy in bins of 0.005 meV, on up to eight randomly shifted k-meshes.", "BoltzTraP2 interpolated the bands from 392 k-points that symmetry leaves distinct, and misses further points near the edges by about 1 meV. As a check, the sums were repeated with those further points in the interpolation, with other random shifts. That changes the given tables of Seebeck coefficients and conductivities by 1% or less, with a coefficient's size taken as at least 86 μV/K and at most 500.", "The undoped values hang on the gap, and the coefficient above all on the assumption that electrons and holes have the same relaxation time. At 600 K they hold only for a perfect crystal, since a real one's defects can outnumber so few carriers. At 300 K so few carriers cross the gap that they aren't given.", "The values without an axis are for grains of all orientations side by side. In so low a symmetry the axes are the conductivity's principal ones, which are found anew at each doping and temperature. It can conduct under 5% as well along the third as it does at best, so the coefficient there is of little use, and a few carriers of the other sign can set it.", "The highest power factor is sought among the dopings of 10¹⁷ to 10²¹ per cm³ that give the coefficient the carriers' own sign, and leave the Fermi level within 0.5 eV of the gap. At 900 K it is still rising at one of those limits."]}, "run_times": {"this_property": ["r²SCAN single point, 2 runs (9 atoms): 11 s (63 k-points) and 23 s (240 k-points) on 4 vCPUs (AMD EPYC).", "r²SCAN single point with band energies, 3 runs (9 atoms, 63 k-points): from 10 s (bands at 10 k-points) to 28 s (bands at 136 k-points) on 4 vCPUs (AMD EPYC), summing to 53 s.", "r²SCAN+SOC single point with band energies, 3 runs (9 atoms, 63 k-points): from 25 s (bands at 77 k-points) to 63 s (bands at 301 k-points) on 16 vCPUs (Intel Xeon), summing to 2.0 min.", "BoltzTraP2, band interpolation and Boltzmann transport, 2 runs (9 atoms, 18 bands): 35 s (432 irreducible k-points) and 36 s (392 irreducible k-points) on 4 vCPUs (Intel Xeon).", "BoltzTraP2, band interpolation and search for valleys (9 atoms, 18 bands, 392 irreducible k-points): 7 s on 4 vCPUs (AMD EPYC).", "Together these used 43 vCPU-minutes."]}}